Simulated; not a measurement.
{"formula": "SrPt5", "space_group": "P6/mmm", "property": "surface energy and work function", "of": {"face": "(1 0 -1 1)", "terminations": ["half a plane of Pt, with Pt at 0.53 Å and Pt at 1.07 Å beneath it as cut", "half a plane of Pt, with SrPt2 at 1.07 Å beneath it as cut"]}, "method": {"name": "r²SCAN on a slab", "program": "dft", "known_error": "In our r²SCAN tests, work functions were 0.2 eV too low on average and up to 0.7 (37 faces of 16 crystals), and five elements' mean surface energies within 21% of measurement; compounds' are untested."}, "notes": ["The surface stress is rough: in our test on one face of a metal, it went from 0.8 to 1.9 N/m with the mesh and the thickness.", "The cut leaves half of one plane on each side, and a face that ends in a whole plane can have very different values.", "The cut breaks 27.1 Pt–Pt (2.69 to 3.15 Å) and 24.3 Sr–Pt (3.15 to 3.49 Å) bonds per nm², for the two new faces together.", "The slab's two sides differ, so its energy and stress are their means, and any pair of numbers is in the order of the terminations.", "The slab is bare and stoichiometric. A learned potential (PET-OMat) chose its cut and starting positions, from which r²SCAN relaxed it, with its middle held. A reconstruction may have been missed, and no other thickness was tried.", "The values leave out spin–orbit coupling."], "values": {"mean_surface_energy_J_per_m2": 1.75, "work_function_eV": [4.98, 4.17], "mean_tensile_surface_stress_averaged_over_directions_N_per_m": 1.7, "outer_atoms_move_out_from_slab_middle_A": [{"Pt": -0.24}, {"Pt": -0.23}]}, "structure": {"cell": {"a": 5.453, "c": 4.354}, "sites": [["Sr", "1a", 0, 0, 0], ["Pt", "2c", "1/3", "2/3", 0], ["Pt", "3g", 0.5, 0, 0.5]], "relaxed_in": "r²SCAN", "starting_structure": "a measured one from the Crystallography Open Database", "slab": {"atoms": 60, "thickness_A": 16.0, "surface_cell": {"a": 6.98, "b": 10.4, "gamma": 74.9}}}, "ground_state": {"method": "r²SCAN", "program": "dft", "energy_above_hull_meV_per_atom": 0, "magnetic_order": "none"}, "notes_on_the_results": {"notes": ["Another cut of this face gives 1.76 J/m², as the mean of its two sides.", "Another cut of this face gives 1.76 J/m²."]}, "run_times": {"this_property": ["The learned potential PET-OMat, first guess at the structure, which DFT may not use (6 atoms): 8 s on 4 vCPUs (AMD EPYC).", "The learned potential PET-OMat, screening and relaxations of candidate slabs, 3 runs (at most 112 atoms): from 45 s (1 face) to 3.0 min (12 faces) on 16 vCPUs (AMD EPYC), summing to 4.5 min.", "r²SCAN relaxation in a fixed cell, 6 runs (cell with vacuum): from 73 s (24 atoms, 49 k-points, 4 steps) to 89 min (60 atoms, 24 k-points, 6 steps) on 16 vCPUs (AMD EPYC), summing to 2.4 h.", "r²SCAN single point, 8 runs: from 34 s (24 atoms, 100 k-points, cell with vacuum) to 34 min (60 atoms, 48 k-points, cell with vacuum) on 16 vCPUs, summing to 80 min.", "r²SCAN single point, 3 runs (6 atoms): from 16 s (1,500 k-points) to 1.9 min (2,100 k-points) on 4 vCPUs (Intel Xeon), summing to 3.5 min.", "Together these used 61 vCPU-hours.", "These runs were for 6 cuts of its faces together."]}}